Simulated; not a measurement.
{"series": "Guests making the same hops into vacancies of amorphous Ta₄N₅: hop 1, between sites of Ta", "what_changes": "the guest", "about": "These values are gathered from the members' own records, and the series may have further members that aren't given here. A pair of members is compared in the methods that have both. The methods disagree on it if two put it in opposite orders, each by more than any stated margin, and it's otherwise too close to tell if one is within that margin. Signs are counted likewise. A percentage is null where the mean size is within the margin. Agreement between methods doesn't show that they're right.", "quantities": [{"quantity": "the energy of putting the guest on that site, against both elements, in eV", "methods_and_checks": ["Plane-wave PAW DFT, on paths that a learned potential proposed, in cells of 100 to 120 atoms that learned potentials quenched. The other methods are single points on them, and PBEsol's and RPBE's are scaled to their own volumes. This sort of host hasn't been checked. In metallic glasses, changes between guests in the main method's mean activation over the host's own atom missed those in measured activation energies of diffusion by 105% of their size. Sites differ, and one guest's barriers in one host scatter by a median 60% of their mean."], "members": [{"member": "Li", "r²SCAN": 0.39, "PBEsol": 0.96, "RPBE": 0.23}, {"member": "Be", "r²SCAN": 0.71, "PBEsol": 1.11, "RPBE": 0.53}, {"member": "B", "note": "With no vacancy beside it, the guest slid 1.1 Å off the site.", "r²SCAN": 1.41, "PBEsol": 1.67, "RPBE": 1.15}, {"member": "Na", "r²SCAN": 1.42, "PBEsol": 2.1, "RPBE": 1.49}, {"member": "Mg", "r²SCAN": 0.22, "PBEsol": 0.63, "RPBE": 0.25}, {"member": "Si", "r²SCAN": 1.29, "RPBE": 1.21}, {"member": "P", "r²SCAN": 3.5, "PBEsol": 3.39, "RPBE": 3.2}, {"member": "K", "r²SCAN": 3.6, "PBEsol": 4.13, "RPBE": 3.76}, {"member": "Ti", "r²SCAN": -1.13, "PBEsol": -0.97, "RPBE": -1.02}, {"member": "V", "r²SCAN": 0.28, "PBEsol": 0.59, "RPBE": 0.39}, {"member": "Cr"}, {"member": "Mn"}, {"member": "Fe"}, {"member": "Co"}, {"member": "Ni"}, {"member": "Cu", "r²SCAN": 2.68, "PBEsol": 3.15, "RPBE": 2.63}, {"member": "Zn", "r²SCAN": 2.4, "PBEsol": 2.73, "RPBE": 2.33}, {"member": "Ga", "r²SCAN": 2.62, "PBEsol": 2.78, "RPBE": 2.52}, {"member": "Ge", "r²SCAN": 3.92, "PBEsol": 3.85, "RPBE": 3.64}, {"member": "Y", "r²SCAN": -0.94, "PBEsol": -0.6, "RPBE": -0.81}, {"member": "Zr", "r²SCAN": -1.31, "PBEsol": -1.14, "RPBE": -1.2}, {"member": "Nb", "r²SCAN": 0.1, "PBEsol": 0.1, "RPBE": 0.09}, {"member": "Mo", "r²SCAN": 1.68, "PBEsol": 1.69, "RPBE": 1.58}, {"member": "Ru", "r²SCAN": 2.19, "PBEsol": 2.64, "RPBE": 2.21}, {"member": "Rh", "r²SCAN": 2.04, "PBEsol": 2.53, "RPBE": 2.07}, {"member": "Pd", "r²SCAN": 2.74, "PBEsol": 3.25, "RPBE": 2.68}, {"member": "Ag", "r²SCAN": 3.82, "PBEsol": 4.21, "RPBE": 3.69}, {"member": "In", "r²SCAN": 3.53, "PBEsol": 3.79, "RPBE": 3.63}, {"member": "Sn", "r²SCAN": 4.4, "PBEsol": 4.4, "RPBE": 4.29}, {"member": "Sb", "r²SCAN": 4.69, "PBEsol": 4.73, "RPBE": 4.42}, {"member": "La", "r²SCAN": 0.81, "PBEsol": 1.11, "RPBE": 0.69}, {"member": "Hf", "r²SCAN": -1.38, "PBEsol": -1.17, "RPBE": -1.2}, {"member": "W", "r²SCAN": 2.05, "PBEsol": 1.85, "RPBE": 1.86}, {"member": "Re", "r²SCAN": 2.93, "PBEsol": 2.99, "RPBE": 2.83}, {"member": "Ir", "r²SCAN": 2.61, "PBEsol": 2.97, "RPBE": 2.59}, {"member": "Pt", "r²SCAN": 2.96, "PBEsol": 3.49, "RPBE": 2.84}, {"member": "Au", "note": "With no vacancy beside it, the guest slid 1.7 Å off the site.", "r²SCAN": 3.79, "PBEsol": 4.48, "RPBE": 3.63}, {"member": "Bi", "r²SCAN": 5.94, "PBEsol": 5.79, "RPBE": 5.45}]}, {"quantity": "the guest's binding to the vacancy, positive where they attract, in eV", "methods_and_checks": ["Plane-wave PAW DFT, on paths that a learned potential proposed, in cells of 100 to 120 atoms that learned potentials quenched. The other methods are single points on them, and PBEsol's and RPBE's are scaled to their own volumes. This sort of host hasn't been checked. In metallic glasses, changes between guests in the main method's mean activation over the host's own atom missed those in measured activation energies of diffusion by 105% of their size. Sites differ, and one guest's barriers in one host scatter by a median 60% of their mean."], "members": [{"member": "Li", "r²SCAN": -0.55, "PBEsol": -0.45, "RPBE": -0.48}, {"member": "Be", "note": "Its record lists a doubt.", "r²SCAN": 0.23, "PBEsol": 0.15, "RPBE": 0.08}, {"member": "B", "note": "Its record lists a doubt.", "r²SCAN": 0.26, "PBEsol": 0.33, "RPBE": 0.16}, {"member": "Na", "note": "The pair falls from its start with hardly any barrier, so that is no resting place."}, {"member": "Mg", "note": "Its record lists a doubt.", "r²SCAN": -0.01, "PBEsol": -0.09, "RPBE": -0.09}, {"member": "Si", "r²SCAN": -0.02, "PBEsol": 0.13, "RPBE": 0.05}, {"member": "P", "note": "The guest's places with and without the vacancy are 1.3 Å apart, so the difference between two sites might count as binding."}, {"member": "K", "note": "The pair falls from its start with hardly any barrier, so that is no resting place."}, {"member": "Ti", "r²SCAN": -0.28, "PBEsol": -0.26, "RPBE": -0.23}, {"member": "V", "note": "Its record lists a doubt.", "r²SCAN": -0.13, "PBEsol": -0.29, "RPBE": -0.26}, {"member": "Cr"}, {"member": "Mn"}, {"member": "Fe"}, {"member": "Co"}, {"member": "Ni"}, {"member": "Cu", "note": "The guest's places with and without the vacancy are 1.1 Å apart, so the difference between two sites might count as binding."}, {"member": "Zn", "note": "The guest's places with and without the vacancy are 1.1 Å apart, so the difference between two sites might count as binding."}, {"member": "Ga", "r²SCAN": 0.32, "PBEsol": 0.26, "RPBE": 0.34}, {"member": "Ge", "r²SCAN": 0.37, "PBEsol": 0.42, "RPBE": 0.4}, {"member": "Y", "r²SCAN": 0.74, "PBEsol": 0.78, "RPBE": 0.67}, {"member": "Zr", "r²SCAN": 0.32, "PBEsol": 0.26, "RPBE": 0.25}, {"member": "Nb", "r²SCAN": -0.13, "PBEsol": -0.11, "RPBE": -0.13}, {"member": "Mo", "note": "Its record lists a doubt.", "r²SCAN": -0.52, "PBEsol": -0.44, "RPBE": -0.4}, {"member": "Ru", "r²SCAN": -1.17, "PBEsol": -1.0, "RPBE": -0.9}, {"member": "Rh", "r²SCAN": -1.19, "PBEsol": -0.92, "RPBE": -0.91}, {"member": "Pd", "note": "The guest's places with and without the vacancy are 1.7 Å apart, so the difference between two sites might count as binding."}, {"member": "Ag", "note": "The guest's places with and without the vacancy are 1.7 Å apart, so the difference between two sites might count as binding."}, {"member": "In", "r²SCAN": 0.48, "PBEsol": 0.47, "RPBE": 0.47}, {"member": "Sn", "r²SCAN": 0.66, "PBEsol": 0.65, "RPBE": 0.64}, {"member": "Sb", "note": "Its record lists a doubt.", "r²SCAN": 0.04, "PBEsol": 0.38, "RPBE": 0.19}, {"member": "La", "r²SCAN": 1.37, "RPBE": 1.18}, {"member": "Hf", "r²SCAN": 0.27, "PBEsol": 0.24, "RPBE": 0.23}, {"member": "W", "r²SCAN": -0.35, "PBEsol": -0.28, "RPBE": -0.28}, {"member": "Re", "r²SCAN": -0.67, "PBEsol": -0.5, "RPBE": -0.46}, {"member": "Ir", "r²SCAN": -1.17, "PBEsol": -0.99, "RPBE": -0.9}, {"member": "Pt", "note": "The guest's places with and without the vacancy are 1.6 Å apart, so the difference between two sites might count as binding."}, {"member": "Au", "note": "The guest's places with and without the vacancy are 2.8 Å apart, so the difference between two sites would count as binding."}, {"member": "Bi", "r²SCAN": 1.01, "PBEsol": 1.09, "RPBE": 0.9}]}, {"quantity": "the hop's barrier, in eV", "methods_and_checks": ["Plane-wave PAW DFT, on paths that a learned potential proposed, in cells of 100 to 120 atoms that learned potentials quenched. The other methods are single points on them, and PBEsol's and RPBE's are scaled to their own volumes. This sort of host hasn't been checked. In metallic glasses, changes between guests in the main method's mean activation over the host's own atom missed those in measured activation energies of diffusion by 105% of their size. Sites differ, and one guest's barriers in one host scatter by a median 60% of their mean."], "members": [{"member": "Li", "note": "From both sites the guest relaxed to within 1 Å of one place, so it makes no hop between them."}, {"member": "Be", "note": "From both sites the guest relaxed to within 1 Å of one place, so it makes no hop between them."}, {"member": "B", "note": "Its record lists a doubt.", "r²SCAN": 1.31, "PBEsol": 1.43, "RPBE": 1.22}, {"member": "Na", "note": "The guest hardly rests at its start, as its path rises by under 0.05 eV, on the band or in the single points."}, {"member": "Mg", "note": "Its record lists a doubt.", "r²SCAN": 0.17, "PBEsol": 0.2, "RPBE": 0.18}, {"member": "Si", "r²SCAN": 0.53, "PBEsol": 0.58, "RPBE": 0.48}, {"member": "P", "note": "Its record lists a doubt.", "r²SCAN": 1.22, "PBEsol": 1.09, "RPBE": 1.02}, {"member": "K", "note": "The guest hardly rests at its start, as its path rises by under 0.05 eV, on the band or in the single points."}, {"member": "Ti", "r²SCAN": 0.85, "PBEsol": 1.0, "RPBE": 0.85}, {"member": "V", "note": "Its record lists a doubt.", "r²SCAN": 0.84, "PBEsol": 1.25, "RPBE": 0.93}, {"member": "Cr"}, {"member": "Mn"}, {"member": "Fe"}, {"member": "Co"}, {"member": "Ni"}, {"member": "Cu", "note": "From both sites the guest relaxed to within 1 Å of one place, so it makes no hop between them."}, {"member": "Zn", "note": "From both sites the guest relaxed to within 1 Å of one place, so it makes no hop between them."}, {"member": "Ga", "note": "From both sites the guest relaxed to within 1 Å of one place, so it makes no hop between them."}, {"member": "Ge", "r²SCAN": 0.25, "PBEsol": 0.25, "RPBE": 0.2}, {"member": "Y", "r²SCAN": 0.79, "PBEsol": 0.79}, {"member": "Zr", "r²SCAN": 1.07, "PBEsol": 1.13, "RPBE": 1.04}, {"member": "Nb", "r²SCAN": 1.27, "PBEsol": 1.43, "RPBE": 1.28}, {"member": "Mo", "note": "Its record lists a doubt.", "r²SCAN": 1.19, "PBEsol": 1.42, "RPBE": 1.31}, {"member": "Ru", "r²SCAN": 0.6, "PBEsol": 0.56, "RPBE": 0.6}, {"member": "Rh", "r²SCAN": 0.64, "PBEsol": 0.57, "RPBE": 0.56}, {"member": "Pd", "note": "From both sites the guest relaxed to within 1 Å of one place, so it makes no hop between them."}, {"member": "Ag", "note": "From both sites the guest relaxed to within 1 Å of one place, so it makes no hop between them."}, {"member": "In", "note": "From both sites the guest relaxed to within 1 Å of one place, so it makes no hop between them."}, {"member": "Sn", "note": "From both sites the guest relaxed to within 1 Å of one place, so it makes no hop between them."}, {"member": "Sb", "note": "Its record lists a doubt.", "r²SCAN": 0.36, "PBEsol": 0.34, "RPBE": 0.37}, {"member": "La", "r²SCAN": 0.36, "PBEsol": 0.43, "RPBE": 0.43}, {"member": "Hf", "r²SCAN": 1.09, "PBEsol": 1.18, "RPBE": 1.07}, {"member": "Ta", "r²SCAN": 1.34, "PBEsol": 1.49, "RPBE": 1.34}, {"member": "W", "r²SCAN": 1.46, "PBEsol": 1.61, "RPBE": 1.48}, {"member": "Re", "PBEsol": 1.48, "RPBE": 1.45}, {"member": "Ir", "r²SCAN": 0.92, "PBEsol": 0.8, "RPBE": 0.82}, {"member": "Pt", "note": "Its record lists a doubt.", "r²SCAN": 0.24, "PBEsol": 0.16, "RPBE": 0.28}, {"member": "Au", "note": "From both sites the guest relaxed to within 1 Å of one place, so it makes no hop between them."}, {"member": "Bi", "r²SCAN": 0.35, "PBEsol": 0.36, "RPBE": 0.38}]}, {"quantity": "the energy of forming the vacancy beside the guest and making the hop, over that for the host's own atom, in eV", "methods_and_checks": ["Plane-wave PAW DFT, on paths that a learned potential proposed, in cells of 100 to 120 atoms that learned potentials quenched. The other methods are single points on them, and PBEsol's and RPBE's are scaled to their own volumes. This sort of host hasn't been checked. In metallic glasses, changes between guests in the main method's mean activation over the host's own atom missed those in measured activation energies of diffusion by 105% of their size. Sites differ, and one guest's barriers in one host scatter by a median 60% of their mean."], "members": [{"member": "Li", "note": "From both sites the guest relaxed to within 1 Å of one place, so it makes no hop between them."}, {"member": "Be", "note": "From both sites the guest relaxed to within 1 Å of one place, so it makes no hop between them."}, {"member": "B", "note": "Its record lists a doubt.", "r²SCAN": -0.29, "PBEsol": -0.4, "RPBE": -0.28}, {"member": "Na", "note": "The guest hardly rests at its start, as its path rises by under 0.05 eV, on the band or in the single points."}, {"member": "Mg", "note": "Its record lists a doubt.", "r²SCAN": -1.16, "PBEsol": -1.2, "RPBE": -1.08}, {"member": "Si", "r²SCAN": -0.79, "PBEsol": -1.04, "RPBE": -0.92}, {"member": "P", "note": "The guest's places with and without the vacancy are 1.3 Å apart, so the difference between two sites might count as binding."}, {"member": "K", "note": "The guest hardly rests at its start, as its path rises by under 0.05 eV, on the band or in the single points."}, {"member": "Ti", "r²SCAN": -0.21, "PBEsol": -0.23, "RPBE": -0.26}, {"member": "V", "note": "Its record lists a doubt.", "r²SCAN": -0.37, "PBEsol": 0.05, "RPBE": -0.16}, {"member": "Cr"}, {"member": "Mn"}, {"member": "Fe"}, {"member": "Co"}, {"member": "Ni"}, {"member": "Cu", "note": "From both sites the guest relaxed to within 1 Å of one place, so it makes no hop between them."}, {"member": "Zn", "note": "From both sites the guest relaxed to within 1 Å of one place, so it makes no hop between them."}, {"member": "Ga", "note": "From both sites the guest relaxed to within 1 Å of one place, so it makes no hop between them."}, {"member": "Ge", "r²SCAN": -1.46, "PBEsol": -1.66, "RPBE": -1.54}, {"member": "Y", "r²SCAN": -1.3, "PBEsol": -1.48, "RPBE": -1.24}, {"member": "Zr", "r²SCAN": -0.6, "PBEsol": -0.63, "RPBE": -0.55}, {"member": "Nb", "PBEsol": 0.04}, {"member": "Mo", "note": "Its record lists a doubt.", "r²SCAN": 0.37, "PBEsol": 0.37, "RPBE": 0.36}, {"member": "Ru", "r²SCAN": 0.43, "RPBE": 0.15}, {"member": "Rh", "r²SCAN": 0.49, "PBEsol": 0.0, "RPBE": 0.13}, {"member": "Pd", "note": "From both sites the guest relaxed to within 1 Å of one place, so it makes no hop between them."}, {"member": "Ag", "note": "From both sites the guest relaxed to within 1 Å of one place, so it makes no hop between them."}, {"member": "In", "note": "From both sites the guest relaxed to within 1 Å of one place, so it makes no hop between them."}, {"member": "Sn", "note": "From both sites the guest relaxed to within 1 Å of one place, so it makes no hop between them."}, {"member": "Sb", "note": "Its record lists a doubt.", "r²SCAN": -1.02, "PBEsol": -1.54, "RPBE": -1.16}, {"member": "La", "r²SCAN": -2.35, "PBEsol": -2.5, "RPBE": -2.09}, {"member": "Hf", "r²SCAN": -0.51, "PBEsol": -0.55, "RPBE": -0.51}, {"member": "W", "r²SCAN": 0.47, "PBEsol": 0.4, "RPBE": 0.42}, {"member": "Re", "PBEsol": 0.49, "RPBE": 0.57}, {"member": "Ir", "r²SCAN": 0.75, "PBEsol": 0.29, "RPBE": 0.37}, {"member": "Pt", "note": "The guest's places with and without the vacancy are 1.6 Å apart, so the difference between two sites might count as binding."}, {"member": "Au", "note": "From both sites the guest relaxed to within 1 Å of one place, so it makes no hop between them."}, {"member": "Bi", "r²SCAN": -2.0, "PBEsol": -2.22, "RPBE": -1.86}]}]}